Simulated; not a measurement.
{"formula": "YCd4O(BO3)3", "space_group": "Cm", "property": "relaxed structure and ground state", "method": {"name": "PBEsol", "program": "dft", "in_general": "The crystal is relaxed with density functional theory in a plane-wave PAW code, using PBEsol, a GGA functional, with spin. DFT starts from a learned potential's guess (PET-MAD or PET-OMat) where that lies near the starting structure, and from the starting structure too where the guess goes far. A few collinear magnetic orders are tried wherever a moment survives, and the relaxation keeps the starting symmetry unless such an order lowers it. All this is at 0 K, for perfectly ordered crystals, without zero-point energy, spin–orbit coupling, a Hubbard U or long-range dispersion forces."}, "values": {"volume_Å3_per_atom": 11.78, "density_g_per_cm3": 5.72, "formation_energy_eV_per_atom": -2.062, "band_gap_eV": 2.06, "least_direct_gap_eV": 2.2, "magnetic_order": "none"}, "structure": {"cell": {"a": 7.894, "b": 15.667, "c": 3.482, "beta": 99.89}, "sites": [["Y", "2a", 0.0007, 0, -0.0064], ["Cd", "4b", 0.1407, 0.3882, 0.3354], ["Cd", "4b", 0.2613, 0.1842, 0.6298], ["B", "2a", 0.3688, 0, 0.7059], ["B", "4b", 0.452, 0.3038, 0.0863], ["O", "2a", 0.1937, 0, 0.5795], ["O", "2a", 0.8238, 0, 0.4221], ["O", "4b", 0.0888, 0.141, 0.0655], ["O", "4b", 0.2892, 0.3234, 0.8915], ["O", "4b", 0.4555, 0.0769, 0.7686], ["O", "4b", 0.4779, 0.2326, 0.3194]], "relaxed_in": "PBEsol", "starting_structure": "a measured one from the Crystallography Open Database", "before_relaxation": {"space_group": "Cm", "cell": {"a": 7.963, "b": 15.793, "c": 3.471, "beta": 100.09}, "sites": [["Y", "2a", 0, 0, 0], ["Cd", "4b", 0.1462, 0.388, 0.3361], ["Cd", "4b", 0.2625, 0.1785, 0.6401], ["B", "2a", 0.374, 0, 0.7052], ["B", "4b", 0.449, 0.302, 0.0752], ["O", "2a", 0.2026, 0, 0.5902], ["O", "2a", 0.8226, 0, 0.4242], ["O", "4b", 0.0844, 0.1422, 0.0782], ["O", "4b", 0.2881, 0.3209, 0.8862], ["O", "4b", 0.4615, 0.0763, 0.7642], ["O", "4b", 0.4723, 0.2302, 0.3012]]}}, "measured": ["Measured at an unlisted temperature: a = 7.963 Å, b = 15.793 Å, c = 3.471 Å and β = 100.09° (Zou et al., Journal of Materials Chemistry, 2012; COD 7208620). The relaxed volume is 1.3% smaller. In the measured cell, the relaxed fractional coordinates put every atom within 0.10 Å of its measured place."], "notes_on_the_results": {"notes": ["Relaxed YCd₄O(BO₃)₃: space group Cm, 18 atoms in the primitive cell, 11.78 Å³ per atom, 5.72 g/cm³", "Neighbours: Y has 6 O at 2.21 to 2.33 Å [YO₆ octahedron, angles 76 to 103°]. Cd1 has 6 O at 2.26 to 2.34 Å [CdO₆ octahedron, angles 78 to 103°]. Cd2 has 7 O (5 at 2.27 to 2.36 and 2 at 2.65 to 2.80 Å) [1 more O at 2.93 Å]. B1 and B2 have 3 O at 1.37 to 1.40 Å. O1 has 1 B at 1.38 Å and 2 Y at 2.27 and 2.33 Å. O2 has 2 Y at 2.21 and 2.23 Å and 2 Cd at 2.26 Å. O3 has 1 B at 1.40 Å, 2 Cd at 2.29 and 2.31 Å and 1 Y at 2.32 Å. O4 and O5 have 1 B at 1.38 Å and 3 Cd at 2.27 to 2.36 Å. O6 has 1 B at 1.37 Å and 4 Cd (2 at 2.28 to 2.30 and 2 at 2.65 to 2.80 Å). The shortest Cd–B distance is 2.73 Å, Cd–Cd 3.44 Å, Y–Y 3.48 Å and Y–Cd 3.70 Å.", "Formation energy: −2.062 eV per atom, from hcp Y (space group P6_3/mmc), hcp Cd (space group P6_3/mmc), α-rhombohedral B (space group R-3m) and O₂ molecules.", "Magnetism: no moments survive from a start with parallel spins.", "Band gap (PBEsol): 2.06 eV, indirect, from the zone-boundary point k = (0, 1, 0) to Γ. The least direct gap is 2.20 eV, at Γ. Here k is in the reciprocal axes of the conventional cell."]}, "run_times": {"this_calculation": ["PBEsol single point, 2 runs (18 atoms): 21 s (48 k-points, spin-polarised) and 30 s (192 k-points) on 4 vCPUs (Intel Xeon).", "PBEsol relaxation (18 atoms, 48 k-points, 6 steps): 15 s on 4 vCPUs (Intel Xeon).", "PBEsol single point with band energies (18 atoms, 48 k-points, bands at 96 k-points): 11 s on 16 vCPUs (Intel Xeon).", "PBEsol single point with band energies (18 atoms, 48 k-points, bands at 10 k-points): 11 s on 4 vCPUs (Intel Xeon).", "Together these used 8.1 vCPU-minutes."]}}